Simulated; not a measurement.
{"formula": "Cs2K2RuO4", "space_group": "C2/m", "property": "magnetic ground state among collinear orders", "method": {"name": "r²SCAN", "program": "dft", "known_error": "On insulators without a U in our tests, it told rightly whether a magnet has a net moment or is an antiferromagnet in 124 of 135, missed measured ordered moments by 0.4 μB on average, and gave an order to 9 of 22 that really have none. Its competing phases and elements may have used any of our builds. Put on one zero, their energies agreed within 0.13 meV per atom in nine of ten, but about one magnetic run in fifty ended in another state."}, "notes": ["The moments are spins alone, and a site's is that within a sphere whose radius is about 0.4 of its atom's shortest bond. That holds only a third to three quarters of a 4d or 5d ion's spin."], "caution": "Some of these results are doubtful; see the notes after them.", "values": {"magnetic_order": "antiferromagnetic", "kind_of_order_is_decided_in_this_method": false, "net_moment_μB_per_formula_unit": 0.0, "site_moments_μB": {"Ru": [1.0, -1.0], "O": [0.14, -0.14]}, "list_of_orders": [{"order": "the ground state's order (spins opposed in half of the Ru–Ru pairs at 6.09 Å and all at 6.17 Å)", "energy_meV_per_magnetic_atom": -0.3}, {"order": "spins opposed in none of the Ru–Ru pairs at 6.09 Å and all at 6.17 Å", "energy_meV_per_magnetic_atom": -0.3}, {"order": "spins opposed in half of the Ru–Ru pairs at 6.09 Å and none at 6.17 Å", "energy_meV_per_magnetic_atom": -0.1}, {"order": "parallel spins", "energy_meV_per_magnetic_atom": 0}, {"order": "spins opposed in all of the Ru–Ru pairs at 6.09 Å and all at 6.17 Å", "energy_meV_per_magnetic_atom": 0.8}]}, "structure": {"cell": {"a": 10.307, "b": 6.506, "c": 6.175, "beta": 110.62}, "sites": [["Cs", "4i", 0.3856, 0, 0.1748], ["K", "4i", 0.1993, 0, 0.583], ["Ru", "2a", 0, 0, 0], ["O", "8j", 0.1115, 0.2053, 0.196]], "relaxed_in": "r²SCAN", "starting_structure": "a calculated one, made by putting other elements into a structure from the Materials Project or the Crystallography Open Database and relaxing it with the learned potential PET-OMat"}, "ground_state": {"method": "r²SCAN", "program": "dft", "energy_above_hull_meV_per_atom": 7}, "notes_on_the_results": {"notes": ["By their coarse meshes of k-points, the list's energies can be several meV off.", "The magnetic order is undecided, since the lowest states are too close to rank with confidence. One of them has a net moment of 2.0 μB per formula unit, and the values are for another. Spins are opposed in half of the Ru–Ru pairs at 6.09 Å and in all at 6.17 Å. The spins form alternating (1 1 −1) layers, 4.4 Å apart. With its spins parallel, the net moment is 2.00 μB per formula unit, which counts the spin outside the spheres too.", "This is the lowest state found from seven collinear starts. The list's distances and energies, per Ru, are from rougher runs with fewer k-points, on the structure relaxed from parallel spins. With the full k-points, and relaxed only where that promised a gain, this state lies 0.3 meV per Ru below parallel spins. Relaxing this order promised next to no gain, so its structure is the one to which the parallel start relaxed. The gap depends on the order: in r²SCAN and on the same k-points, another state, with a net moment of 2.0 μB per formula unit, has a gap that is 0.12 eV narrower. In the rougher runs, an opposed order at +0.9 meV per Ru has a gap in r²SCAN that is 0.20 eV wider than parallel spins'. The list leaves out further states, from +0.9 up.", "Without a U, the gap in r²SCAN of a compound with moments on an open d shell can be several times too narrow.", "The ground state leaves out spin–orbit coupling, which is strong on Ru, and can change or remove the moments, and with them the order and any gap."]}}